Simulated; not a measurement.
{"formula": "C17H16ClN3O2", "space_group": "P-1", "property": "relaxed structure and formation energy", "method": {"name": "r²SCAN+rVV10", "program": "dft", "known_error": "On molecular and organic crystals with hydrogen in our tests, none with a Hubbard U, it put 14 formation energies 0.1 eV per atom below their measured enthalpies, and made volumes 5% too small, on average. Its competing phases and elements may have used any of our builds. Put on one zero, their energies agreed within 0.13 meV per atom in nine of ten, but about one magnetic run in fifty ended in another state."}, "notes": ["The hull is built from a list of measured and predicted phases of these elements, in the same method. Most of those were relaxed by a learned potential and then loosely by DFT, which in a few left the potential's cell as it was.", "The formation energy leaves out zero-point energy, which matters with so much hydrogen, and in our tests those of compounds rich in N–H bonds lay 0.06 to 0.19 eV per atom below their measured enthalpies.", "The cohesive energy is relative to free atoms, and not to free molecules.", "An organic compound can lie far above the hull and still keep, since its bonds change only over high barriers.", "The groups are judged by their atoms' distances, and leave out bonds to metals.", "A label such as C1 counts that element's sites, in the structure's order.", "The formation energy is relative to graphite, H₂ molecules, O₂ molecules, N₂ molecules and Cl₂ molecules.", "Our list of phases has no other structure of this formula, so none was compared.", "In a crystal of molecules, the gap in r²SCAN+rVV10 was typically 35 to 45% narrower than by G₀W₀ in our tests."], "structure": {"cell": {"a": 6.841, "b": 9.088, "c": 13.292, "alpha": 101.3, "beta": 103.24, "gamma": 106.39}, "sites": [["C", "2i", 0.1425, 0.2421, 0.4791], ["C", "2i", 0.1636, 0.2096, 0.5773], ["C", "2i", 0.1693, 0.7398, 0.8676], ["C", "2i", 0.1888, 0.8807, 0.8393], ["C", "2i", 0.2024, 0.4006, 0.4734], ["C", "2i", 0.2333, 0.0213, 0.9188], ["C", "2i", 0.2446, 0.3345, 0.6733], ["C", "2i", 0.2429, 0.5802, 0.3663], ["C", "2i", 0.2465, 0.8622, 0.0473], ["C", "2i", 0.2602, 0.0129, 0.0276], ["C", "2i", 0.2689, 0.3086, 0.7786], ["C", "2i", 0.2837, 0.5261, 0.5679], ["C", "2i", 0.2834, 0.8502, 0.1536], ["C", "2i", 0.3042, 0.4913, 0.666], ["C", "2i", 0.2974, 0.1438, 0.1151], ["C", "2i", 0.3242, 0.9821, 0.2363], ["C", "2i", 0.3256, 0.129, 0.218], ["H", "2i", 0.0829, 0.1466, 0.4047], ["H", "2i", 0.0884, 0.4061, 0.0334], ["H", "2i", 0.1203, 0.0874, 0.5815], ["H", "2i", 0.1259, 0.6299, 0.8046], ["H", "2i", 0.1452, 0.644, 0.3962], ["H", "2i", 0.1662, 0.8812, 0.7564], ["H", "2i", 0.2191, 0.5705, 0.2811], ["H", "2i", 0.2299, 0.5492, 0.0058], ["H", "2i", 0.2761, 0.2647, 0.9523], ["H", "2i", 0.2814, 0.7366, 0.1678], ["H", "2i", 0.3021, 0.2591, 0.1028], ["H", "2i", 0.3308, 0.4148, 0.8477], ["H", "2i", 0.3309, 0.6493, 0.5657], ["H", "2i", 0.3463, 0.2287, 0.2841], ["H", "2i", 0.3698, 0.5888, 0.7394], ["H", "2i", 0.4116, 0.6437, 0.4106], ["O", "2i", 0.1779, 0.4199, 0.3737], ["O", "2i", 0.2331, 0.454, 0.0308], ["N", "2i", 0.1983, 0.7259, 0.9673], ["N", "2i", 0.2232, 0.1675, 0.7918], ["N", "2i", 0.2511, 0.1619, 0.8952], ["Cl", "2i", 0.378, 0.9686, 0.3677]], "relaxed_in": "r²SCAN+rVV10", "before_relaxation": {"source": "a measured one from the Crystallography Open Database", "space_group": "P-1", "cell": {"a": 7.009, "b": 9.238, "c": 13.37, "alpha": 100.03, "beta": 103.9, "gamma": 107}, "sites": [["C", "2i", 0.1431, 0.2433, 0.4799], ["C", "2i", 0.1621, 0.2122, 0.578], ["C", "2i", 0.1749, 0.75, 0.8721], ["C", "2i", 0.1926, 0.8888, 0.8431], ["C", "2i", 0.2015, 0.3984, 0.4724], ["C", "2i", 0.2347, 0.025, 0.9204], ["C", "2i", 0.2409, 0.3358, 0.6719], ["C", "2i", 0.242, 0.5735, 0.3597], ["C", "2i", 0.2493, 0.8687, 0.0498], ["C", "2i", 0.2624, 0.0158, 0.0288], ["C", "2i", 0.2642, 0.3081, 0.7776], ["C", "2i", 0.2765, 0.5212, 0.5632], ["C", "2i", 0.2853, 0.8557, 0.1559], ["C", "2i", 0.2954, 0.4878, 0.6615], ["C", "2i", 0.2989, 0.1438, 0.1147], ["C", "2i", 0.3247, 0.983, 0.2366], ["C", "2i", 0.3272, 0.1285, 0.2172], ["H", "2i", 0.0901, 0.1592, 0.417], ["H", "2i", 0.11, 0.408, 0.03], ["H", "2i", 0.1219, 0.1066, 0.5824], ["H", "2i", 0.1389, 0.6582, 0.8165], ["H", "2i", 0.1582, 0.6291, 0.3873], ["H", "2i", 0.1761, 0.8908, 0.7708], ["H", "2i", 0.2213, 0.5709, 0.2842], ["H", "2i", 0.236, 0.539, 0.011], ["H", "2i", 0.2807, 0.2494, 0.9473], ["H", "2i", 0.282, 0.7583, 0.1708], ["H", "2i", 0.3041, 0.2424, 0.1015], ["H", "2i", 0.3121, 0.3956, 0.838], ["H", "2i", 0.3146, 0.6267, 0.5585], ["H", "2i", 0.3482, 0.2148, 0.2741], ["H", "2i", 0.3476, 0.5724, 0.7241], ["H", "2i", 0.3907, 0.628, 0.4003], ["O", "2i", 0.1774, 0.4161, 0.3704], ["O", "2i", 0.2337, 0.455, 0.0298], ["N", "2i", 0.2037, 0.7335, 0.9711], ["N", "2i", 0.2226, 0.1709, 0.7919], ["N", "2i", 0.2516, 0.1642, 0.8965], ["Cl", "2i", 0.3751, 0.969, 0.3679]]}}, "values": {"formation_energy_eV_per_atom": -0.117, "energy_above_hull_meV_per_atom": 251, "cohesive_energy_eV_per_atom": 4.98, "band_gap_eV": 2.19, "gap_is_direct": false, "least_direct_gap_eV": 2.22, "density_g_per_cm3": 1.48, "volume_Å3_per_atom": 9.5, "magnetic_order": "none", "covalent_groups_of_non_metals_per_formula_unit": {"C17H14ClN3O": 1, "H2O": 1}, "dimensions_of_bonding": 0, "is_polar": false, "nearest_neighbours_Å": {"H–O": 0.97, "H–N": 1.03, "C–H": 1.08, "C–N": 1.29, "C–O": 1.35, "C–C": 1.37, "C–Cl": 1.74}, "neighbours": {"C1, C2, C4, C12, C13, C14, C15 and C17": "1 H at 1.08 Å and 2 C at 1.37 to 1.41 Å (C–C–C 119 to 122°)", "C3 and C11": "1 H at 1.08 to 1.09 Å, 1 N at 1.29 to 1.33 Å and 1 C at 1.38 to 1.45 Å (N–C–C 122 to 125°)", "C5": "1 O at 1.35 Å and 2 C at 1.40 Å", "C6 and C9": "1 N at 1.35 to 1.37 Å and 2 C at 1.39 to 1.44 Å", "C7 and C10": "3 C at 1.40 to 1.45 Å", "C8": "3 H at 1.09 Å and 1 O at 1.43 Å", "C16": "2 C at 1.37 and 1.40 Å (122° apart) and 1 Cl at 1.74 Å", "H1, H3, H4, H5, H6, H7, H10, H11, H12, H13, H14, H15 and H16": "1 C at 1.08 to 1.09 Å", "H2 and H8": "1 O at 0.97 to 0.99 Å, facing 1 N at 1.83 to 1.99 Å (O–H···N 170 to 173°)", "H9": "1 N at 1.03 Å, facing 1 O at 1.96 Å (N–H···O 161°)", "O1": "2 C at 1.35 and 1.43 Å (117° apart)", "O2": "2 H at 0.97 and 0.99 Å (104° apart)", "N1": "2 C at 1.33 and 1.37 Å (117° apart)", "N2": "1 C at 1.29 Å and 1 N at 1.36 Å (C–N–N 115°)", "N3": "1 H at 1.03 Å, 1 C at 1.35 Å and 1 N at 1.36 Å (C–N–N 120°)", "Cl": "1 C at 1.74 Å"}, "lowest_mixture_of_other_formulas": [{"formula": "C", "share_of_atoms": 0.423}, {"formula": "NH3·H2O", "space_group": "Pbca", "share_of_atoms": 0.359, "formation_energy_eV_per_atom": -0.675}, {"formula": "NH4Cl", "space_group": "P-43m", "share_of_atoms": 0.154, "formation_energy_eV_per_atom": -0.706, "structure_is_from": "the Materials Project"}, {"formula": "CH4", "space_group": "I-43m", "share_of_atoms": 0.064, "formation_energy_eV_per_atom": -0.258, "structure_is_from": "the Materials Project"}], "energy_above_that_mixture_meV_per_atom": 251}, "measured": ["Measured at 120 K: a = 7.009 Å, b = 9.238 Å, c = 13.370 Å, α = 100.03°, β = 103.90° and γ = 107.00° (Acta Crystallographica E, 2010; COD 2225324). The relaxed volume is 4.4% smaller. In the measured cell, the relaxed fractional coordinates put every atom but H within 0.10 Å of its measured place, and every H within 0.26 Å. A measured place of H is often rough, above all where it was found with X-rays, which hardly see H and put it too near the atom that it is bonded to."], "notes_on_the_results": {"notes": ["DFT reaches this structure both by itself and after a learned potential has taken the relaxation's first steps. No distortion of lower symmetry was looked for, except any that an order of spins or orbitals brings, so the crystal may be unstable against one.", "The strongest bonds, judged by their lengths, form separate C₁₇H₁₄ON₃Cl and H₂O groups, and the shortest contact between those is H–N at 1.83 Å. Between atoms other than H it is O–N at 2.82 Å.", "No moments survive from a start with parallel spins.", "The band gap is indirect, from a point near k = (0.33, 0.2, 0) to the zone-boundary point k = (−0.5, 0.5, 0.5). The least direct gap lies at a point near k = (0.42, −0.5, 0.13). Here k is in the reciprocal axes of the conventional cell."]}, "run_times": {"relaxation_and_ground_state": ["The learned potential PET-MAD, first guess at the structure, which DFT may not use (78 atoms): 41 s on 4 vCPUs (AMD EPYC).", "r²SCAN+rVV10 single point, 2 runs (78 atoms, 18 k-points, spin-polarised): 23 to 27 s each on 16 vCPUs (Intel Xeon).", "r²SCAN+rVV10 relaxation, 5 runs (78 atoms): from 24 s (18 k-points, 2 steps) to 3.2 min (18 k-points, 14 steps) on 16 vCPUs (Intel Xeon), summing to 6.0 min.", "r²SCAN+rVV10 single point with band energies, 2 runs (78 atoms, 18 k-points): 37 s (bands at 38 k-points) and 68 s (bands at 95 k-points) on 16 vCPUs (Intel Xeon).", "Together these used 2.3 vCPU-hours."]}}